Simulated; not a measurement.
{"material": "Hf0.5Zr0.5O2 with La on 12.5% of the cation sites, Ge on 6.25% of the cation sites and compensating vacancies on 3.12% of the O sites, stress-free", "series": ["Hf0.5Zr0.5O2 with 4 X on cation sites, 2 Ge on cation sites and 2 anion vacancies, in a cell of 32 formula units, stress-free: the element X changes", "Hf0.5Zr0.5O2 with 4 La on cation sites, 2 X on cation sites and 2 anion vacancies, in a cell of 32 formula units, stress-free: the element X changes", "Hf0.5Zr0.5O2 with 2n La on cation sites, n Ge on cation sites and n anion vacancies, in a cell of 32 formula units, stress-free: the number n changes", "Fluorite oxides with 4 La on cation sites, 2 Ge on cation sites and 2 anion vacancies, in a cell of 32 formula units, stress-free: the host changes"], "method": "Plane-wave PAW DFT in our DFT code, with static nuclei, in a neutral periodic cell of 32 formula units, Hf13Zr13La4Ge2O62. Structures were searched with the learned potential PET-MAD, which also proposed the steps, and relaxed on r²SCAN+rVV10's forces at the k-point (¼, ¼, ¼). Values in r²SCAN, PBEsol and LDA are each relaxed again in that functional, on its own lattice, and HSE06's are single points on the r²SCAN+rVV10 structures. Energies, gaps and charges are taken on four k-points that include Γ, after a search for lower electronic states, which also tries spin in the main method, and in the others if the gap is narrow. A gap is between the last filled and the first empty level there, a defect's included. The smooth cutoff is centred at 570 eV, or 510 eV in HSE06. The cell's edges are free and its angles held, but for the monoclinic phase's own. The polar phase's long axis is a, its polar and spacer layers alternate along b, and its polar axis is c. Space groups are those of the pure oxides. Each phase was tested for a plateau by relaxing its atoms further, towards 0.001 eV/Å, and then its cell if they moved, and any fall of over 0.5 meV per formula unit was kept. The cations are in one fixed quasi-random arrangement. Coordinations are Hoppe's effective ones, with their weighted bond lengths. PET-MAD tried each compensating vacancy or guest anion on each site in turn, separately in each stress-free phase. With several such vacancies that reaches only a few of their arrangements, so a phase's lowest one may lie several to tens of meV per formula unit under the one that is given. The search for the tetragonal phase leans against forms in which Hf and Zr lose their eighth bond, and of two searches for a sevenfold phase, one that keeps it whole is preferred to one that half collapses. Two cells' levels are lined up by the mean electrostatic potential at their O atoms. There is no vibrational, surface or interface energy.", "known_errors": ["The checks against measurements give mean differences, for r²SCAN+rVV10 unless another method is named. Our marks were set beforehand. A value's is in brackets, and changes between compositions or stresses have to be within 50% of their size, with 80% going the right way.", "The polar phase's lattice constants, against measured ones of HfO2 with Ce, Y or Zr and of ZrO2: 0.6% off on 16 values (mark 1%). This met our marks.", "The HSE06 gap, against a film of Hf0.5Zr0.5O2: 6% too high on 1 value (mark 10%). This met our marks.", "The tetragonal phase's energy over the monoclinic's at 0 K, against the heats of that change in hot HfO2 and ZrO2: 28% too high on 2 values (mark 30%); the change is 98% off. This missed our marks.", "Whether the dopants with which one lab found a high remanent polarisation (Y, La, Sr, Ba, Nd, Sm and Er) favour polar over monoclinic HfO2, at 6.25%, more than those with a low one (Al, Ga, In, Mg, Co and Ni): 42 of 42 pairs go the right way. This met our marks. The order within either group wasn't tested.", "Which way HfO2's phases move with more Y, Sr, Ba, Mg or Ce, against experiment: 5 of 6 go the right way. This met our marks. The wrong one is Mg's.", "Other dopants weren't checked, nor the effects of vacancies or strain.", "VASP's r²SCAN+rVV10 differs by 6% on 23 energies (of 36 meV per formula unit on average).", "In undoped crystals, on 33 energies (of 47 meV per formula unit on average), the differences from the RPA are 6% for r²SCAN+rVV10, 33% for r²SCAN, 13% for PBEsol, 35% for LDA and 50% for HSE06.", "A doped cell's stress-free phases are searched twice, the second time harder. So a lower form may remain.", "Another quasi-random arrangement of the dopants changed 84 energies between phases by 24% on average, and 28 meV per formula unit at most."], "doubts": ["Some of these results are doubtful; see the notes after them."], "energy_over_the_polar_phase_meV_per_formula_unit": {"monoclinic (P2₁/c)": {"r²SCAN+rVV10": 14.9, "r²SCAN": 7.3, "PBEsol": 1.2, "LDA": 7.7, "HSE06": 3.3, "methods_agree_on_the_sign": "too close to tell"}, "antipolar orthorhombic (Pbca)": {"r²SCAN+rVV10": 2.4, "r²SCAN": 7.2, "PBEsol": 4.4, "LDA": -2.3, "HSE06": 12.3, "methods_agree_on_the_sign": "no"}, "tetragonal (P4₂/nmc)": {"r²SCAN+rVV10": -28.5, "PBEsol": -28.4, "LDA": -39.2, "HSE06": -24.7, "methods_agree_on_the_sign": "yes among these, but there is no value in r²SCAN"}}, "lowest_of_these": {"r²SCAN+rVV10": "tetragonal", "PBEsol": "tetragonal", "LDA": "tetragonal", "HSE06": "tetragonal"}, "r²SCAN+rVV10_over_the_polar_phase_in_two_other_quasi_random_arrangements_searched_once_meV_per_formula_unit": [{"antipolar": -6.1, "tetragonal": -95.1}, "no polar phase was found"], "changes": {"from": "Hf0.5Zr0.5O2, stress-free", "the monoclinic (P2₁/c) phase's energy over the polar phase's, in meV per formula unit": {"r²SCAN+rVV10": 53.8, "r²SCAN": 63.0, "PBEsol": 57.6, "LDA": 51.9, "HSE06": 68.9, "methods_agree_on_the_sign": "yes"}, "the antipolar orthorhombic (Pbca) phase's energy over the polar phase's, in meV per formula unit": {"r²SCAN+rVV10": 19.2, "r²SCAN": 20.2, "PBEsol": 18.4, "LDA": 13.6, "HSE06": 22.8, "methods_agree_on_the_sign": "yes"}, "the tetragonal (P4₂/nmc) phase's energy over the polar phase's, in meV per formula unit": {"r²SCAN+rVV10": -82.4, "PBEsol": -78.9, "LDA": -78.4, "HSE06": -78.9, "methods_agree_on_the_sign": "yes among these, but there is no value in r²SCAN"}, "the polar phase's gap, in eV": {"r²SCAN+rVV10": -0.39, "r²SCAN": -0.37, "PBEsol": -0.5, "LDA": -0.5, "HSE06": -0.39, "methods_agree_on_the_sign": "yes"}, "the polar phase's last filled and first empty levels, in eV": {"HSE06": [0.03, -0.36]}}, "phases": {"polar orthorhombic (Pca2₁)": {"search": "PET-MAD relaxed 323 starts, of which 167 kept this phase, and r²SCAN+rVV10 refined 18.", "r²SCAN+rVV10": {"a_b_c_A": [5.276, 5.132, 5.152], "volume_per_cation_site_A3": 34.87, "by_element": {"La": {"coordination": 6.9, "bond_A": 2.415, "bader_charge_e": 2.16}, "Hf": {"coordination": 6.5, "bond_A": 2.127, "bader_charge_e": 2.72}, "Zr": {"coordination": 6.2, "bond_A": 2.131, "bader_charge_e": 2.67}, "Ge": {"coordination": 4.4, "bond_A": 1.82, "bader_charge_e": 2.48}, "O": {"coordination": 3.0, "bond_A": 2.104, "bader_charge_e": -1.35}}, "mean_anion_shifts_from_fluorite_A": {"tetragonal_along_a": 0.313, "polar_along_c": 0.227, "antipolar_along_c": 0.247}, "rms_shift_from_the_pure_phase_A": 0.3}, "r²SCAN": {"a_b_c_A": [5.296, 5.143, 5.167]}, "PBEsol": {"a_b_c_A": [5.265, 5.126, 5.144]}, "LDA": {"a_b_c_A": [5.212, 5.088, 5.101]}, "gap_eV": {"r²SCAN+rVV10": 4.19, "r²SCAN": 4.21, "PBEsol": 3.53, "LDA": 3.55, "HSE06": 5.33}, "lowest_sites_found": [{"what": "anion vacancy", "bonded_sites": ["Ge", "Ge", "Zr"], "nearest_dopant_A": 2.1, "nearest_vacancy_A": 5.2}, {"what": "anion vacancy", "bonded_sites": ["Hf", "La", "Zr", "Zr"], "nearest_dopant_A": 2.2, "nearest_vacancy_A": 5.2}]}, "monoclinic (P2₁/c)": {"search": "PET-MAD relaxed 219 starts, of which 181 kept this phase, and r²SCAN+rVV10 refined 18.", "r²SCAN+rVV10": {"a_b_c_A": [5.32, 5.165, 5.208], "angles_deg": [90.0, 90.0, 98.3], "volume_per_cation_site_A3": 35.4, "by_element": {"La": {"coordination": 6.3, "bond_A": 2.391, "bader_charge_e": 2.15}, "Hf": {"coordination": 6.5, "bond_A": 2.122, "bader_charge_e": 2.71}, "Zr": {"coordination": 6.4, "bond_A": 2.136, "bader_charge_e": 2.67}, "Ge": {"coordination": 5.3, "bond_A": 1.903, "bader_charge_e": 2.49}, "O": {"coordination": 3.1, "bond_A": 2.117, "bader_charge_e": -1.35}}}, "r²SCAN": {"a_b_c_A": [5.346, 5.186, 5.214], "angles_deg": [90.0, 90.0, 98.5]}, "PBEsol": {"a_b_c_A": [5.32, 5.165, 5.2], "angles_deg": [90.0, 90.0, 98.6]}, "LDA": {"a_b_c_A": [5.266, 5.121, 5.163], "angles_deg": [90.0, 90.0, 98.5]}, "gap_eV": {"r²SCAN+rVV10": 3.88, "r²SCAN": 3.89, "PBEsol": 3.29, "LDA": 3.31, "HSE06": 4.97}, "last_filled_and_first_empty_levels'_shifts_from_the_polar_phase_eV": {"HSE06": [0.23, -0.12]}, "lowest_sites_found": [{"what": "anion vacancy", "bonded_sites": ["Ge", "Hf", "La"], "nearest_dopant_A": 2.0, "nearest_vacancy_A": 8.6}, {"what": "anion vacancy", "bonded_sites": ["Hf", "La", "Zr"], "nearest_dopant_A": 2.1, "nearest_vacancy_A": 8.6}]}, "antipolar orthorhombic (Pbca)": {"search": "PET-MAD relaxed 275 starts, of which 179 kept this phase, and r²SCAN+rVV10 refined 11.", "r²SCAN+rVV10": {"a_b_c_A": [5.264, 5.087, 5.145], "volume_per_cation_site_A3": 34.45, "by_element": {"La": {"coordination": 7.2, "bond_A": 2.438, "bader_charge_e": 2.15}, "Hf": {"coordination": 6.5, "bond_A": 2.127, "bader_charge_e": 2.72}, "Zr": {"coordination": 6.4, "bond_A": 2.139, "bader_charge_e": 2.68}, "Ge": {"coordination": 4.6, "bond_A": 1.849, "bader_charge_e": 2.5}, "O": {"coordination": 3.1, "bond_A": 2.116, "bader_charge_e": -1.35}}}, "r²SCAN": {"a_b_c_A": [5.279, 5.112, 5.164]}, "PBEsol": {"a_b_c_A": [5.254, 5.086, 5.138]}, "LDA": {"a_b_c_A": [5.2, 5.043, 5.099]}, "gap_eV": {"r²SCAN+rVV10": 4.15, "r²SCAN": 4.16, "PBEsol": 3.55, "LDA": 3.59, "HSE06": 5.28}, "last_filled_and_first_empty_levels'_shifts_from_the_polar_phase_eV": {"HSE06": [-0.01, -0.05]}, "lowest_sites_found": [{"what": "anion vacancy", "bonded_sites": ["Hf", "La", "Zr"], "nearest_dopant_A": 2.0, "nearest_vacancy_A": 5.4}, {"what": "anion vacancy", "bonded_sites": ["Hf", "Hf", "La"], "nearest_dopant_A": 2.0, "nearest_vacancy_A": 5.4}]}, "tetragonal (P4₂/nmc)": {"search": "PET-MAD relaxed 235 starts, of which 211 kept this phase, and r²SCAN+rVV10 refined 18.", "r²SCAN+rVV10": {"a_b_c_A": [5.207, 5.172, 5.124], "volume_per_cation_site_A3": 34.49, "by_element": {"La": {"coordination": 7.6, "bond_A": 2.442, "bader_charge_e": 2.16}, "Hf": {"coordination": 6.5, "bond_A": 2.129, "bader_charge_e": 2.72}, "Zr": {"coordination": 6.4, "bond_A": 2.14, "bader_charge_e": 2.68}, "Ge": {"coordination": 4.3, "bond_A": 1.816, "bader_charge_e": 2.48}, "O": {"coordination": 3.0, "bond_A": 2.112, "bader_charge_e": -1.35}}, "rms_shift_from_the_pure_phase_A": 0.4, "share_of_Hf_and_Zr_with_eight_bonds_of_those_that_vacancies_allow": 0.56}, "PBEsol": {"a_b_c_A": [5.195, 5.164, 5.117]}, "LDA": {"a_b_c_A": [5.145, 5.116, 5.071]}, "gap_eV": {"r²SCAN+rVV10": 4.28, "PBEsol": 3.79, "LDA": 3.83, "HSE06": 5.43}, "last_filled_and_first_empty_levels'_shifts_from_the_polar_phase_eV": {"HSE06": [0.0, 0.11]}, "lowest_sites_found": [{"what": "anion vacancy", "bonded_sites": ["Ge", "Hf", "Hf", "Hf"], "nearest_dopant_A": 2.4, "nearest_vacancy_A": 3.7}, {"what": "anion vacancy", "bonded_sites": ["Ge", "Hf", "Hf", "Zr"], "nearest_dopant_A": 2.4, "nearest_vacancy_A": 3.7}]}, "non-polar orthorhombic (Pbcn)": {"search": "PET-MAD relaxed 387 starts, of which 0 kept this phase, and r²SCAN+rVV10 refined 2.", "not_found": "In r²SCAN+rVV10 it relaxed to a structure nearer to the tetragonal phase. It ended 0.41 Å rms from the pure tetragonal phase, with 8 atoms over 0.7 Å from its sites, and 18% of the way to the antipolar phase. That end lies at -11.9 meV per formula unit from the polar phase."}}, "r²SCAN+rVV10_structure_of_the_polar_phase": {"cell_A": [[10.551, 0.0, 0.0], [0.0, 10.264, 0.0], [0.0, 0.0, 10.303]], "fractional_positions": {"La": "0.9971 0.0081 0.0109; 0.4933 0.4867 0.5057; 0.4966 0.7528 0.7536; 0.7459 0.4834 0.2469", "Hf": "0.0072 0.0041 0.4952; 0.9835 0.2437 0.7390; 0.0126 0.5120 0.5027; 0.9781 0.7426 0.2498; 0.2617 0.2319 0.4991; 0.2615 0.7459 0.5028; 0.4832 0.2368 0.7577; 0.5118 0.5044 0.9968; 0.4862 0.7348 0.2494; 0.7304 0.0144 0.7403; 0.7722 0.2486 0.9900; 0.7668 0.2374 0.4935; 0.7631 0.7326 0.9928", "Zr": "0.0373 0.2819 0.2768; 0.0175 0.5092 0.9840; 0.9775 0.7461 0.7451; 0.2334 0.9977 0.2586; 0.2277 0.0125 0.7483; 0.2593 0.2395 0.9886; 0.2330 0.5129 0.7439; 0.2675 0.7491 0.9956; 0.5341 0.0065 0.0128; 0.5018 0.0061 0.5000; 0.7407 0.9849 0.2726; 0.7406 0.4999 0.7512; 0.7567 0.7337 0.5005", "Ge": "0.2286 0.5623 0.2382; 0.4931 0.2378 0.2575", "O": "0.1549 0.1513 0.1371; 0.1134 0.1333 0.3807; 0.1274 0.1447 0.6227; 0.1173 0.1572 0.8706; 0.1493 0.4194 0.1757; 0.1488 0.3799 0.4273; 0.0705 0.4112 0.6734; 0.1783 0.4058 0.9186; 0.1348 0.6618 0.1240; 0.1121 0.6305 0.3636; 0.1238 0.6484 0.6161; 0.1134 0.6417 0.8682; 0.0669 0.9100 0.1981; 0.1651 0.8975 0.4286; 0.0557 0.9127 0.6720; 0.1791 0.9022 0.9152; 0.4133 0.1399 0.1369; 0.3497 0.0808 0.3928; 0.3789 0.1196 0.6298; 0.3620 0.1042 0.8808; 0.3937 0.3202 0.3678; 0.3284 0.3561 0.6503; 0.4206 0.3428 0.9246; 0.3746 0.5882 0.1311; 0.3431 0.6134 0.3608; 0.3588 0.6165 0.6277; 0.3626 0.6043 0.8848; 0.3176 0.8384 0.1828; 0.4314 0.8308 0.4315; 0.3079 0.8634 0.6596; 0.4306 0.8515 0.9580; 0.7131 0.1001 0.1082; 0.5977 0.1339 0.3505; 0.6328 0.1582 0.6152; 0.6142 0.1467 0.8781; 0.5605 0.3639 0.1629; 0.6614 0.3751 0.4216; 0.5742 0.4008 0.7143; 0.6846 0.4104 0.9491; 0.6177 0.6417 0.1197; 0.6170 0.6526 0.3725; 0.6460 0.6255 0.6244; 0.6267 0.6273 0.8820; 0.5696 0.9052 0.1873; 0.6712 0.9123 0.4439; 0.5603 0.9461 0.6802; 0.6765 0.8978 0.9125; 0.8666 0.1158 0.3613; 0.8806 0.1043 0.6169; 0.8571 0.1234 0.8609; 0.8933 0.3056 0.1403; 0.9111 0.3666 0.4035; 0.8264 0.3441 0.6536; 0.9256 0.3566 0.8962; 0.8975 0.6096 0.1171; 0.8736 0.6210 0.3814; 0.8836 0.6082 0.6259; 0.8674 0.6024 0.8733; 0.8230 0.8434 0.1593; 0.9070 0.8601 0.4062; 0.8070 0.8443 0.6718; 0.9194 0.8305 0.9142"}}, "notes_on_the_results": {"doubts": ["The cell that is listed as tetragonal is so only on average. It has distorted with the cell's own period, and only 56% of the Hf and Zr that could have eight bonds keep them. An undistorted tetragonal phase would lie higher.", "In r²SCAN, the tetragonal phase distorted past our own limits for counting it as that phase. It ended 0.42 Å rms from the pure tetragonal phase, with 8 atoms over 0.7 Å from its sites, and 23% of the way to the monoclinic phase."]}, "run_times": ["one phase's search with PET-MAD, and its r²SCAN+rVV10 relaxations in our DFT code, 20 runs (94 atoms): 840 to 7,407 s each on 8 vCPUs (AMD EPYC, Intel Xeon).", "tighter r²SCAN+rVV10 relaxations of the phases in our DFT code, 10 runs (94 atoms): 61 to 567 s each on 8 vCPUs (AMD EPYC, Intel Xeon).", "r²SCAN+rVV10 single points in our DFT code, with a search for lower electronic states and Bader charges (94 atoms): 1,154 s on 8 vCPUs (AMD EPYC).", "the phases, bands and saddle relaxed again in r²SCAN, in our DFT code, with steps from PET-MAD (94 atoms): 1,227 s on 8 vCPUs (Intel Xeon).", "tighter r²SCAN relaxations of the phases in our DFT code (94 atoms): 212 s on 8 vCPUs (Intel Xeon).", "r²SCAN single points in our DFT code, with a search for lower electronic states (94 atoms): 1,415 s on 8 vCPUs (Intel Xeon).", "the phases, bands and saddle relaxed again in PBEsol, in our DFT code, with steps from PET-MAD (94 atoms): 759 s on 8 vCPUs (Intel Xeon).", "tighter PBEsol relaxations of the phases in our DFT code (94 atoms): 465 s on 8 vCPUs (Intel Xeon).", "PBEsol single points in our DFT code, with a search for lower electronic states (94 atoms): 159 s on 8 vCPUs (Intel Xeon).", "the phases, bands and saddle relaxed again in LDA, in our DFT code, with steps from PET-MAD (94 atoms): 1,313 s on 8 vCPUs (Intel Xeon).", "tighter LDA relaxations of the phases in our DFT code (94 atoms): 187 s on 8 vCPUs (Intel Xeon).", "LDA single points in our DFT code, with a search for lower electronic states (94 atoms): 117 s on 8 vCPUs (AMD EPYC).", "HSE06 single points in our DFT code, with a search for lower electronic states (94 atoms): 1,796 s on 16 vCPUs (Intel Xeon).", "r²SCAN+rVV10 single points in our DFT code, with a search for lower electronic states (94 atoms): 217 s on 8 vCPUs (Intel Xeon)."]}